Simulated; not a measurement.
{"formula": "AgTcF5", "space_group": "C2/c", "property": "a calculation that gave no result", "of": {"calculation": "magnetocrystalline anisotropy", "settings": {"functional": "r2SCAN", "self-consistent": false}}, "method": {"name": "magnetocrystalline anisotropy, for the crystal as relaxed in r²SCAN", "program": "dft"}, "notes": ["The remaining notes are on the crystal's structure and ground state.", "r²SCAN can choose the wrong magnetic order, or give one to a crystal that really has none."], "caution": "The crystal's structure or ground state is in some doubt; see the notes after the results.", "structure": {"cell": {"a": 8.914, "b": 6.752, "c": 7.844, "beta": 112.26}, "sites": [["Ag", "4e", 0, 0.4822, 0.25], ["Tc", "4a", 0, 0, 0], ["F", "4e", 0, 0.0504, 0.25], ["F", "8f", 0.0572, 0.275, 0.9973], ["F", "8f", 0.2233, 0.0756, 0.6105]], "relaxed_in": "r²SCAN", "starting_structure": "a calculated one from the Alexandria database"}, "ground_state": {"method": "r²SCAN", "program": "dft", "energy_above_hull_meV_per_atom": 11, "magnetic_order": "antiferromagnetic"}, "notes_on_the_results": {"notes": ["The anisotropy is not settled, since second variation couldn't be solved, and self-consistent runs alone aren't made for an order of so low a symmetry. The finest k-mesh has 48 points, with a smearing of 0.05 eV.", "The remaining notes are on the crystal's structure and ground state.", "Another structure of this formula, one built by analogy with a form of AgCoF₅, in space group C2/c too but with its atoms arranged differently, lies 6 meV per atom below the crystal.", "Without a U, the gap in r²SCAN of a compound with moments on an open d shell can be several times too narrow."]}, "run_times": {"this_calculation": ["r²SCAN single point with force-theorem magnetic anisotropy, stopped by an error (14 atoms, 48 k-points, spin-polarised): 56 s on 16 vCPUs (Intel Xeon).", "r²SCAN single point (14 atoms, 48 k-points, spin-polarised): 28 s on 4 vCPUs (AMD EPYC).", "pymatgen, Ewald sums of magnetic dipoles: 1 s on 4 vCPUs (AMD EPYC).", "Together these used 17 vCPU-minutes."]}}